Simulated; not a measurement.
{"series": "Planar faults in Al3Sc (L12)", "what_changes": "the fault", "about": "These values are gathered from the members' own records, and the series may have further members that aren't given here. A pair of members is compared in the methods that have both. The methods disagree on it if two put it in opposite orders, each by more than any stated margin, and it's otherwise too close to tell if one is within that margin. Signs are counted likewise. A percentage is null where the mean size is within the margin. Agreement between methods doesn't show that they're right.", "quantities": [{"quantity": "the specific resistance at 300 K, in fΩ m²", "methods_and_checks": ["Plane-wave DFT, of a sharp fault that r²SCAN relaxed. A resistance is from the Landauer transmission, and leaves out the perfect crystals' ballistic one. We found no usable measurement of the resistance of a boundary or fault in such a compound. On elemental metals' clean boundaries this method missed its lab check, as in earlier studies, since real polycrystals resisted up to several times as much. These energies haven't been compared with measurements."], "members": [{"member": "Al-rich antiphase boundary on (1 0 0), with the vector 1/2[1 -1 0]", "r²SCAN": 1.39, "PBEsol": 1.38, "LAK": 1.38}, {"member": "Sc-rich antiphase boundary on (1 0 0), with the vector 1/2[1 -1 0]", "r²SCAN": 2.62, "PBEsol": 2.68, "LAK": 2.56}, {"member": "Sc-rich antiphase boundary on (1 0 1), with the vector 1/2[1 -1 0]", "r²SCAN": 1.33, "PBEsol": 1.34, "LAK": 1.31}, {"member": "a fault with a vector of about [0.32 -0.5 0.18], which began as the Al-rich antiphase boundary on (1 0 1), with the vector 1/2[1 -1 0]", "note": "Its two sides slid by a further 1.0 Å, so its vector is now about [0.32 -0.5 0.18] in the conventional cell's three vectors, and its values aren't those of the ideal antiphase boundary.", "r²SCAN": 0.755, "PBEsol": 0.753, "LAK": 0.751}, {"member": "antiphase boundary on (0 0 1), with the vector 1/2[1 -1 0]", "r²SCAN": 1.72, "PBEsol": 1.76, "LAK": 1.71}, {"member": "antiphase boundary on (1 1 0), with the vector 1/2[1 -1 0]", "r²SCAN": 1.45, "PBEsol": 1.45, "LAK": 1.42}, {"member": "antiphase boundary on (1 1 1), with the vector 1/2[1 -1 0]", "r²SCAN": 1.16, "PBEsol": 1.17, "LAK": 1.15}, {"member": "complex stacking fault on (1 1 1), with the vector 1/6[1 1 -2]", "r²SCAN": 0.952, "PBEsol": 0.954, "LAK": 0.942}, {"member": "superlattice extrinsic stacking fault on (1 1 1), with the vector 1/3[-1 -1 2] on each of two planes", "r²SCAN": 0.845, "PBEsol": 0.887, "LAK": 0.848}, {"member": "superlattice intrinsic stacking fault on (1 1 1), with the vector 1/3[-1 -1 2]", "r²SCAN": 0.622, "PBEsol": 0.614, "LAK": 0.626}], "agreement": {"margin": 0.08, "all methods": {"on_each_member's_sign": {"agree": 10, "disagree": 0}, "on_each_pair's_order": {"agree": 42, "disagree": 0, "too_close_to_tell": 3}}, "PBEsol against r²SCAN": {"on_each_member's_sign": {"agree": 10, "disagree": 0}, "on_each_pair's_order": {"agree": 42, "disagree": 0, "too_close_to_tell": 3}, "mean_difference": 0.0144, "mean_absolute_difference_as_percent_of_the_mean_size": 1.4, "mean_absolute_difference_in_changes_between_members_as_percent_of_their_mean_size": 4.2}, "LAK against r²SCAN": {"on_each_member's_sign": {"agree": 10, "disagree": 0}, "on_each_pair's_order": {"agree": 43, "disagree": 0, "too_close_to_tell": 2}, "mean_difference": -0.0147, "mean_absolute_difference_as_percent_of_the_mean_size": 1.3, "mean_absolute_difference_in_changes_between_members_as_percent_of_their_mean_size": 3.0}}}, {"quantity": "the energy, in J/m²", "methods_and_checks": ["Plane-wave DFT, of a sharp fault that r²SCAN relaxed. A resistance is from the Landauer transmission, and leaves out the perfect crystals' ballistic one. We found no usable measurement of the resistance of a boundary or fault in such a compound. On elemental metals' clean boundaries this method missed its lab check, as in earlier studies, since real polycrystals resisted up to several times as much. These energies haven't been compared with measurements."], "members": [{"member": "antiphase boundary on (0 0 1), with the vector 1/2[1 -1 0]", "r²SCAN": 0.372, "PBEsol": 0.34, "RPBE": 0.285}, {"member": "antiphase boundary on (1 1 0), with the vector 1/2[1 -1 0]", "r²SCAN": 0.633, "PBEsol": 0.593, "RPBE": 0.528}, {"member": "antiphase boundary on (1 1 1), with the vector 1/2[1 -1 0]", "r²SCAN": 0.602, "PBEsol": 0.559, "RPBE": 0.486}, {"member": "complex stacking fault on (1 1 1), with the vector 1/6[1 1 -2]", "r²SCAN": 0.572, "PBEsol": 0.523, "RPBE": 0.454}, {"member": "superlattice extrinsic stacking fault on (1 1 1), with the vector 1/3[-1 -1 2] on each of two planes", "r²SCAN": 0.139, "PBEsol": 0.157, "RPBE": 0.127}, {"member": "superlattice intrinsic stacking fault on (1 1 1), with the vector 1/3[-1 -1 2]", "r²SCAN": 0.223, "PBEsol": 0.234, "RPBE": 0.198}], "agreement": {"margin": 0.02, "all methods": {"on_each_member's_sign": {"agree": 6, "disagree": 0}, "on_each_pair's_order": {"agree": 15, "disagree": 0}}, "PBEsol against r²SCAN": {"on_each_member's_sign": {"agree": 6, "disagree": 0}, "on_each_pair's_order": {"agree": 15, "disagree": 0}, "mean_difference": -0.0225, "mean_absolute_difference_as_percent_of_the_mean_size": 7.6, "mean_absolute_difference_in_changes_between_members_as_percent_of_their_mean_size": 13.3}, "RPBE against r²SCAN": {"on_each_member's_sign": {"agree": 6, "disagree": 0}, "on_each_pair's_order": {"agree": 15, "disagree": 0}, "mean_difference": -0.0772, "mean_absolute_difference_as_percent_of_the_mean_size": 18.2, "mean_absolute_difference_in_changes_between_members_as_percent_of_their_mean_size": 21.6}}}]}